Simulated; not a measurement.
{"formula": "HgZnS2", "space_group": "I-42d", "property": "relaxed structure and formation energy", "method": {"name": "r²SCAN", "program": "dft", "known_error": "On compounds other than oxides and halides in our tests, it missed measured formation enthalpies by 0.06 eV per atom and volumes by 1.6% on average. Its competing phases and elements may have used any of our builds. Put on one zero, their energies agreed within 0.13 meV per atom in nine of ten, but about one magnetic run in fifty ended in another state."}, "notes": ["A learned potential took the relaxation's first steps, and DFT finished it. No distortion of lower symmetry was looked for, except any that an order of spins or orbitals brings, so the crystal may be unstable against one.", "The values with spin–orbit coupling rest on a further run, with no atom moved. All the others leave it out.", "The hull is built from a list of measured and predicted phases of these elements, in the same method. Most of those were relaxed by a learned potential and then loosely by DFT, which in a few left the potential's cell as it was.", "The formation energy is relative to solid Hg, hcp Zn and orthorhombic S₈."], "caution": "Some of these results are doubtful; see the notes after them.", "structure": {"cell": {"a": 5.684, "c": 11.142}, "sites": [["Hg", "4a", 0, 0, 0], ["Zn", "4b", 0, 0, 0.5], ["S", "8d", 0.2844, 0.25, 0.125]], "relaxed_in": "r²SCAN", "before_relaxation": {"source": "a calculated one from the Alexandria database", "space_group": "I-42d", "cell": {"a": 5.738, "c": 11.297}, "sites": [["Hg", "4a", 0, 0, 0], ["Zn", "4b", 0, 0, 0.5], ["S", "8d", 0.2842, 0.25, 0.125]]}}, "values": {"formation_energy_eV_per_atom": -0.589, "energy_above_hull_meV_per_atom": 22, "cohesive_energy_eV_per_atom": 2.55, "band_gap_eV": 0.98, "gap_is_direct": true, "least_direct_gap_eV": 0.98, "density_g_per_cm3": 6.09, "volume_Å3_per_atom": 22.5, "magnetic_order": "none", "formation_energy_with_spin_orbit_eV_per_atom": -0.597, "band_gap_with_spin_orbit_eV": 0.97, "least_direct_gap_with_spin_orbit_eV": 0.97, "dimensions_of_bonding": 3, "is_polar": false, "nearest_neighbours_Å": {"Zn–S": 2.34, "Hg–S": 2.56}, "neighbours": {"Hg": "4 S at 2.56 Å [HgS₄ tetrahedron, angles 107 to 114°]", "Zn": "4 S at 2.34 Å [ZnS₄ tetrahedron]", "S": "2 Zn at 2.34 Å and 2 Hg at 2.56 Å"}, "shortest_distances_of_other_pairs_Å": {"Hg–Hg": 3.98, "Hg–Zn": 3.98, "Zn–Zn": 3.98}, "lowest_mixture_of_other_formulas": [{"formula": "HgS", "space_group": "P3_221", "share_of_atoms": 0.5, "formation_energy_eV_per_atom": -0.24, "structure_is_from": "the Materials Project"}, {"formula": "ZnS", "space_group": "F-43m", "share_of_atoms": 0.5, "formation_energy_eV_per_atom": -0.982, "structure_is_from": "the Materials Project"}], "energy_above_that_mixture_meV_per_atom": 22}, "notes_on_the_results": {"notes": ["Through its 4 S, Hg shares corners with 4 Hg (Hg–S–Hg 102°) and 8 Zn. Through its 4 S, Zn shares corners with 8 Hg and 4 Zn (Zn–S–Zn 117°).", "Another structure of this formula, one built by analogy in space group P-4m2, lies 12 meV per atom above the crystal.", "No moments survive from a start with parallel spins.", "The band gap is direct, at Γ.", "Without spin–orbit coupling, a narrow gap in r²SCAN of a compound of Sb, Te, Hg or Tl can be too wide as well as too narrow."]}, "run_times": {"relaxation_and_ground_state": ["The learned potential PET-MAD, first guess at the structure, which DFT may not use (8 atoms): 21 s on 4 vCPUs (AMD EPYC).", "r²SCAN single point, 4 runs (8 atoms): from 6 s (75 k-points) to 13 s (75 k-points, spin-polarised) on 4 vCPUs (AMD EPYC), summing to 41 s.", "r²SCAN relaxation (8 atoms, 5×5×5 k-mesh, 5 steps): 14 s on 4 vCPUs (AMD EPYC).", "r²SCAN single point with band energies, 2 runs (8 atoms, 147 k-points): 9 s (bands at 3 k-points) and 19 s (bands at 70 k-points) on 4 vCPUs (AMD EPYC).", "r²SCAN+SOC single point with band energies (8 atoms, 75 k-points, bands at 9 k-points): 18 s on 4 vCPUs (AMD EPYC).", "Together these used 8.1 vCPU-minutes."]}}